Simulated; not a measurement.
{"formula": "ZrHTeCl", "space_group": "R3m", "property": "band gap", "method": {"name": "HSE06, without phonons or spin–orbit coupling, but for the values that name the coupling", "program": "dft", "known_error": "In our tests on 150 semiconductors to which it gave 1 to 4 eV, HSE06 missed the measured gap by 0.3 eV on average, and was up to about 1 eV too narrow in ionic ones."}, "notes": ["HSE06's band edges were sought on its k-mesh, at points where the ground state's bands lie at or near their edges, and where its own levels pointed to a narrower gap. So a place that symmetry doesn't fix is usually taken from those bands, and is only rough.", "The change that spin–orbit coupling makes to the gap is from HSE06 made self-consistent with it.", "In our tests on 16 gaps under 4 eV, HSE06 with the coupling was 0.2 eV narrower than measured on average, and it can be 1 eV narrower in an ionic crystal.", "Coordinates of k are in the reciprocal axes of the conventional cell."], "values": {"band_gap_eV": 2.16, "gap_type": "indirect", "valence_top_at": "near k = (0.05, 0.05, 1.5)", "conduction_bottom_at": "near k = (0.14, 0.14, 0)", "least_direct_gap_eV": 2.48, "least_direct_gap_at": "near k = (0, 0.2, 0.22)", "band_gap_with_spin_orbit_eV": 1.95, "least_direct_gap_with_spin_orbit_eV": 2.34}, "structure": {"cell": {"a": 3.63, "c": 21.138}, "sites": [["Zr", "3a", 0, 0, 0], ["H", "3a", 0, 0, 0.3344], ["Te", "3a", 0, 0, 0.7609], ["Cl", "3a", 0, 0, 0.5857]], "relaxed_in": "r²SCAN+rVV10", "starting_structure": "a calculated one from the Alexandria database"}, "ground_state": {"method": "r²SCAN+rVV10", "program": "dft", "energy_above_hull_meV_per_atom": 0, "band_gap_eV": 1.76, "band_gap_with_spin_orbit_eV": 1.58, "magnetic_order": "none"}, "run_times": {"this_property": ["HSE06 single point with band energies, 2 runs (4 atoms): 8 s (49 k-points, bands at 3 k-points) and 17 s (196 k-points, bands at 4 k-points) on 16 vCPUs (AMD EPYC).", "HSE06+SOC single point with band energies (4 atoms, 49 k-points, bands at 3 k-points): 40 s on 16 vCPUs (AMD EPYC).", "Together these used 17 vCPU-minutes."]}}